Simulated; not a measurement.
{"material": "amorphous Mg₀.₆P₀.₄O₁.₆ on Si", "family": "amorphous insulators on silicon, germanium and other cubic channels", "design": {"channel": "Si", "host": "Mg", "guest": "P", "share": 0.4, "nitrogen": 0}, "what": "one periodic stack of amorphous Mg₀.₆P₀.₄O₁.₆ and Si(001), with two interfaces", "formula": "Mg30O96P20Si88", "method": "A stack is periodic, with two abrupt interfaces on Si(001), and has no native oxide, interlayer, hydrogen or fixed charge. The insulator has just enough extra anions to take the electrons of the faces' cut bonds. The insulator was melted and quenched between the faces by the learned potential PET-MAD, with every mass set to 25 u, under restraints that keep the channel whole, its back bonds free of anions, the anions apart and the film unpolarised. Then r²SCAN relaxed it for up to about eight steps at one k-point, with the channel's inner planes held, and lined up the two sides by the potentials at their atoms. The insulator's edges are medians over 6 cells of the glass alone, which PET-MAD quenched and r²SCAN relaxed. They are from PBE0 with 1/ε∞ of exact exchange, in one snapshot of PET-MAD's zero-point and 300 K vibrations. The channel's edges are HSE06's at r²SCAN's lattice, with the valence edge raised as spin–orbit coupling raises r²SCAN's. The code is our DFT code, but for the channel's lattice and spin–orbit shift and the glass's ε∞, which are VASP's.", "check_against_measurements": {"summary": "This method failed its check, against internal photoemission from one group on 12 channels and photoemission from seven groups on silicon. Between channels, a change in the insulator's conduction edge over the channel's valence edge was 0.68 eV off (root mean square), where 0.5 was allowed and predicting no change gives 0.70. A change of insulator was 0.69 eV off for electrons, against 0.64, and 0.87 for holes, against 0.92. Without silica, both were about twice as far off as predicting no change. Against internal photoemission, the conduction edges of insulators other than silica lay 0.5 eV too low on silicon, on average, and 0.5 eV too high on germanium. Barriers for holes were 0.7 eV too high on average, and Al₂O₃'s and HfO₂'s on silicon 0.9 to 2.3 eV too high. Nine of the alloy channels weren't compared, SiGe among them. The channel's gap, which the barrier for electrons subtracts, is unchecked, as are the density, the permittivity and the bonds.", "properties": {}}, "caveats": ["The potential feels no long-range field, and it sets where the ions near the interface end up, and so the interface's dipole. Melting eight pairs again in r²SCAN moved their mean barriers by up to 0.7 eV, and the standard errors leave that out.", "A stack has a gap if r²SCAN gives it over 0.3 eV at its one k-point. The others are averaged in, and the mean is unsound if they are the majority.", "By our own rule, a cell is partly crystallised if its cations' strongest Bragg peak is over half a perfect crystal's. Glassy ones have 0.15 to 0.4 of it, and some lie between.", "The hybrid's gaps of these glasses can miss those of real films by about 2 eV either way. Silica's is 9.9 eV against a measured 8.9 (Afanas'ev and Stesmans, 2000)."], "against_photoemission": "This very pair wasn't compared. In the check's MgO on Si, the insulator's conduction edge over the channel's valence edge is 0.80 eV below one group's measured value, and the barrier for holes is 0.31 eV above what follows from that group's gap of the insulator. This design may miss by another amount.", "this_stack": {"electron_barrier_ev": 3.491, "hole_barrier_ev": 3.796, "r2scan_gap_at_one_k_point_ev": 0.354}, "mean_of_all_stacks": {"electron_barrier_ev": 3.05, "hole_barrier_ev": 4.231, "percent_with_a_gap": 60.0}, "partly_crystallised": false, "strongest_bragg_peak_of_the_cations": 0.256, "mean_atom_of_the_channel_faces": {"bonds_to_insulator_anions": 2.0, "bonds_to_insulator_cations": 0.0, "bonds_along_the_face": 0.0, "share_with_under_four_bonds": 0.0}, "largest_force_left_ev_angstrom": 0.318, "quench_ps": 13.8, "structure_from_learned_potential": {"lattice_angstrom": [[10.88, 0.0, 0.0], [0.0, 10.88, 0.0], [0.0, 0.0, 32.45]], "sites_fractional": [["Si", 0.0221, 0.0281, 0.4181], ["Si", 0.2359, 0.2348, 0.4194], ["Si", 0.026, 0.5301, 0.415], ["Si", 0.2395, 0.7302, 0.4233], ["Si", 0.5185, 0.0387, 0.4268], ["Si", 0.7247, 0.2395, 0.4125], ["Si", 0.5117, 0.5265, 0.4207], ["Si", 0.7348, 0.7217, 0.4209], ["Si", 0.1324, 0.3798, 0.3774], ["Si", 0.3799, 0.128, 0.378], ["Si", 0.1289, 0.8741, 0.3802], ["Si", 0.3748, 0.6308, 0.3764], ["Si", 0.6129, 0.3822, 0.3751], ["Si", 0.8725, 0.1245, 0.3764], ["Si", 0.6231, 0.8792, 0.3843], ["Si", 0.8738, 0.6267, 0.3747], ["Si", 0.001, 0.2535, 0.3361], ["Si", 0.2525, 0.9992, 0.3368], ["Si", 0.0022, 0.7549, 0.3358], ["Si", 0.2546, 0.5027, 0.3348], ["Si", 0.497, 0.2512, 0.3342], ["Si", 0.747, 0.9953, 0.3369], ["Si", 0.5022, 0.7578, 0.3371], ["Si", 0.7497, 0.498, 0.3346], ["Si", 0.125, 0.125, 0.2934], ["Si", 0.375, 0.375, 0.2934], ["Si", 0.125, 0.625, 0.2934], ["Si", 0.375, 0.875, 0.2934], ["Si", 0.625, 0.125, 0.2934], ["Si", 0.875, 0.375, 0.2934], ["Si", 0.625, 0.625, 0.2934], ["Si", 0.875, 0.875, 0.2934], ["Si", 0.0, 0.0, 0.2515], ["Si", 0.25, 0.25, 0.2515], ["Si", 0.0, 0.5, 0.2515], ["Si", 0.25, 0.75, 0.2515], ["Si", 0.5, 0.0, 0.2515], ["Si", 0.75, 0.25, 0.2515], ["Si", 0.5, 0.5, 0.2515], ["Si", 0.75, 0.75, 0.2515], ["Si", 0.125, 0.375, 0.2095], ["Si", 0.375, 0.125, 0.2095], ["Si", 0.125, 0.875, 0.2095], ["Si", 0.375, 0.625, 0.2095], ["Si", 0.625, 0.375, 0.2095], ["Si", 0.875, 0.125, 0.2095], ["Si", 0.625, 0.875, 0.2095], ["Si", 0.875, 0.625, 0.2095], ["Si", 0.0, 0.25, 0.1676], ["Si", 0.25, 0.0, 0.1676], ["Si", 0.0, 0.75, 0.1676], ["Si", 0.25, 0.5, 0.1676], ["Si", 0.5, 0.25, 0.1676], ["Si", 0.75, 0.0, 0.1676], ["Si", 0.5, 0.75, 0.1676], ["Si", 0.75, 0.5, 0.1676], ["Si", 0.125, 0.125, 0.1257], ["Si", 0.375, 0.375, 0.1257], ["Si", 0.125, 0.625, 0.1257], ["Si", 0.375, 0.875, 0.1257], ["Si", 0.625, 0.125, 0.1257], ["Si", 0.875, 0.375, 0.1257], ["Si", 0.625, 0.625, 0.1257], ["Si", 0.875, 0.875, 0.1257], ["Si", 0.9972, 0.001, 0.0823], ["Si", 0.2552, 0.2461, 0.0842], ["Si", 0.0015, 0.4932, 0.0835], ["Si", 0.2507, 0.7536, 0.0841], ["Si", 0.4998, 0.9975, 0.0828], ["Si", 0.7516, 0.2536, 0.0812], ["Si", 0.5001, 0.4986, 0.0835], ["Si", 0.751, 0.7525, 0.0841], ["Si", 0.1372, 0.3717, 0.0424], ["Si", 0.3727, 0.1197, 0.0398], ["Si", 0.1216, 0.8718, 0.0411], ["Si", 0.3764, 0.6273, 0.0435], ["Si", 0.622, 0.379, 0.0384], ["Si", 0.8782, 0.1284, 0.0379], ["Si", 0.6325, 0.8803, 0.0406], ["Si", 0.8733, 0.622, 0.0441], ["Si", 0.0374, 0.2293, 0.9996], ["Si", 0.2255, 0.0127, 0.9982], ["Si", 0.0188, 0.7182, 0.0022], ["Si", 0.2391, 0.5201, 0.0008], ["Si", 0.514, 0.2298, 0.999], ["Si", 0.7289, 0.0281, 0.9956], ["Si", 0.5203, 0.734, 0.0032], ["Si", 0.7257, 0.534, 0.9996], ["O", 0.6631, 0.4231, 0.7774], ["O", 0.3419, 0.5879, 0.8579], ["O", 0.9498, 0.278, 0.4973], ["O", 0.2622, 0.7332, 0.9253], ["O", 0.1246, 0.1352, 0.4205], ["O", 0.3259, 0.1566, 0.9013], ["O", 0.2384, 0.9172, 0.7784], ["O", 0.798, 0.4905, 0.9574], ["O", 0.5679, 0.2119, 0.7659], ["O", 0.3407, 0.8198, 0.5692], ["O", 0.1, 0.7638, 0.7122], ["P", 0.847, 0.4985, 0.655], ["P", 0.0943, 0.506, 0.5583], ["O", 0.3246, 0.7101, 0.7212], ["O", 0.4039, 0.9841, 0.6251], ["P", 0.3459, 0.3252, 0.686], ["O", 0.7926, 0.2698, 0.5786], ["Mg", 0.4305, 0.0492, 0.8628], ["O", 0.8238, 0.8488, 0.8712], ["P", 0.8775, 0.3825, 0.4801], ["O", 0.6207, 0.1306, 0.9888], ["O", 0.729, 0.9466, 0.7655], ["O", 0.7874, 0.8016, 0.7107], ["P", 0.6843, 0.2852, 0.7798], ["O", 0.7335, 0.2171, 0.6535], ["Mg", 0.3968, 0.184, 0.7505], ["O", 0.7947, 0.3334, 0.4443], ["Mg", 0.404, 0.8369, 0.7537], ["P", 0.322, 0.951, 0.5869], ["O", 0.6211, 0.635, 0.9845], ["O", 0.8711, 0.0429, 0.8342], ["O", 0.9481, 0.8248, 0.6227], ["Mg", 0.1472, 0.0893, 0.8963], ["Mg", 0.3215, 0.4165, 0.4971], ["O", 0.2756, 0.9495, 0.9533], ["O", 0.0018, 0.0513, 0.541], ["O", 0.1778, 0.1343, 0.7652], ["O", 0.4419, 0.0017, 0.7344], ["O", 0.4547, 0.271, 0.9547], ["O", 0.0175, 0.1955, 0.7124], ["P", 0.7744, 0.1644, 0.6108], ["Mg", 0.896, 0.6891, 0.5911], ["O", 0.1903, 0.5572, 0.6916], ["O", 0.3899, 0.3135, 0.5423], ["O", 0.7344, 0.4493, 0.6783], ["O", 0.9864, 0.5928, 0.5458], ["O", 0.2433, 0.3261, 0.6552], ["P", 0.0916, 0.0862, 0.7258], ["O", 0.7896, 0.2373, 0.7501], ["P", 0.2117, 0.6984, 0.6918], ["O", 0.1235, 0.6326, 0.4325], ["Mg", 0.963, 0.2271, 0.5554], ["O", 0.6562, 0.4418, 0.899], ["Mg", 0.3321, 0.1295, 0.5037], ["Mg", 0.5699, 0.0268, 0.7768], ["O", 0.0802, 0.4647, 0.9069], ["O", 0.8372, 0.5877, 0.8878], ["O", 0.9123, 0.6075, 0.6728], ["Mg", 0.5159, 0.507, 0.8689], ["O", 0.3943, 0.7673, 0.8118], ["O", 0.5751, 0.4478, 0.5549], ["Mg", 0.7821, 0.6932, 0.8442], ["O", 0.8005, 0.4585, 0.5083], ["P", 0.012, 0.3473, 0.9132], ["Mg", 0.3325, 0.5212, 0.7325], ["P", 0.0605, 0.973, 0.5066], ["O", 0.4168, 0.5539, 0.7858], ["O", 0.5037, 0.2989, 0.6087], ["P", 0.2346, 0.0424, 0.7991], ["Mg", 0.6057, 0.599, 0.7836], ["Mg", 0.3581, 0.0262, 0.6815], ["O", 0.311, 0.7745, 0.4624], ["O", 0.3009, 0.4823, 0.9589], ["O", 0.2794, 0.2635, 0.4657], ["O", 0.4147, 0.3667, 0.8858], ["O", 0.1668, 0.0442, 0.8388], ["Mg", 0.8633, 0.2721, 0.6943], ["Mg", 0.7445, 0.4371, 0.5635], ["P", 0.461, 0.3941, 0.5744], ["Mg", 0.6953, 0.1012, 0.8593], ["O", 0.303, 0.3354, 0.7319], ["O", 0.4207, 0.203, 0.6845], ["Mg", 0.5263, 0.8104, 0.8501], ["P", 0.9324, 0.9261, 0.8523], ["O", 0.0412, 0.8379, 0.5156], ["P", 0.7234, 0.8088, 0.7515], ["Mg", 0.4009, 0.8617, 0.5045], ["O", 0.9656, 0.4789, 0.4584], ["Mg", 0.8836, 0.8762, 0.9286], ["O", 0.9431, 0.3915, 0.656], ["O", 0.3871, 0.0372, 0.5539], ["O", 0.7836, 0.7441, 0.5443], ["O", 0.0048, 0.9913, 0.7455], ["Mg", 0.2374, 0.5543, 0.909], ["P", 0.7031, 0.8461, 0.5242], ["Mg", 0.0108, 0.969, 0.5988], ["P", 0.7845, 0.4784, 0.9093], ["O", 0.3634, 0.0988, 0.8064], ["P", 0.3328, 0.6389, 0.8136], ["O", 0.123, 0.6139, 0.9932], ["O", 0.4547, 0.8054, 0.9631], ["O", 0.6305, 0.1407, 0.434], ["O", 0.4484, 0.0158, 0.4696], ["Mg", 0.5032, 0.1197, 0.5952], ["O", 0.8147, 0.7584, 0.4599], ["O", 0.0508, 0.3773, 0.5706], ["O", 0.0071, 0.9604, 0.8915], ["O", 0.1914, 0.5081, 0.5247], ["O", 0.5455, 0.1718, 0.8905], ["O", 0.9586, 0.7648, 0.9616], ["O", 0.994, 0.3142, 0.9603], ["O", 0.9963, 0.8469, 0.8206], ["O", 0.1289, 0.1185, 0.9791], ["P", 0.4354, 0.2464, 0.9075], ["Mg", 0.8613, 0.0719, 0.7734], ["P", 0.3471, 0.8372, 0.9329], ["O", 0.6264, 0.6206, 0.4307], ["O", 0.6054, 0.6499, 0.8436], ["O", 0.2456, 0.7469, 0.6497], ["O", 0.5759, 0.9781, 0.8357], ["O", 0.1821, 0.037, 0.6949], ["O", 0.7191, 0.2378, 0.8222], ["O", 0.8712, 0.3636, 0.8994], ["O", 0.0572, 0.2372, 0.891], ["O", 0.1905, 0.983, 0.5952], ["Mg", 0.1162, 0.4481, 0.6471], ["O", 0.9818, 0.9997, 0.4657], ["Mg", 0.5925, 0.3448, 0.6612], ["O", 0.7712, 0.9862, 0.9512], ["O", 0.9045, 0.1109, 0.6144], ["Mg", 0.2978, 0.6566, 0.5992], ["O", 0.7775, 0.7171, 0.7836], ["O", 0.5716, 0.8045, 0.5181], ["Mg", 0.9375, 0.7814, 0.6794], ["O", 0.1934, 0.0091, 0.4991], ["O", 0.5848, 0.7685, 0.7513], ["O", 0.1405, 0.5641, 0.5996], ["O", 0.811, 0.5329, 0.6099], ["Mg", 0.1034, 0.797, 0.7751], ["O", 0.3837, 0.4978, 0.5922], ["O", 0.4409, 0.4323, 0.6835], ["O", 0.2037, 0.6458, 0.796], ["O", 0.4092, 0.888, 0.894], ["O", 0.4393, 0.4751, 0.4585], ["Mg", 0.9274, 0.7038, 0.5024], ["O", 0.6746, 0.0777, 0.5957]]}, "structure_after_r2scan": {"lattice_angstrom": [[10.88, 0.0, 0.0], [0.0, 10.88, 0.0], [0.0, 0.0, 32.45]], "sites_fractional": [["Si", 0.0243, 0.0287, 0.4209], ["Si", 0.236, 0.2361, 0.4203], ["Si", 0.0261, 0.5277, 0.4135], ["Si", 0.2373, 0.7275, 0.4229], ["Si", 0.5151, 0.0392, 0.4282], ["Si", 0.7238, 0.2391, 0.4157], ["Si", 0.5082, 0.5295, 0.4219], ["Si", 0.7338, 0.7208, 0.4231], ["Si", 0.1336, 0.3788, 0.3762], ["Si", 0.3792, 0.1284, 0.3784], ["Si", 0.1268, 0.8742, 0.3804], ["Si", 0.3748, 0.6322, 0.3752], ["Si", 0.6143, 0.383, 0.3767], ["Si", 0.8725, 0.1257, 0.3783], ["Si", 0.6225, 0.8795, 0.3853], ["Si", 0.8721, 0.6279, 0.3753], ["Si", 0.0007, 0.252, 0.3366], ["Si", 0.2523, 0.9993, 0.3375], ["Si", 0.0012, 0.7542, 0.3361], ["Si", 0.2553, 0.5028, 0.3346], ["Si", 0.4983, 0.252, 0.3352], ["Si", 0.7472, 0.9962, 0.338], ["Si", 0.5042, 0.7588, 0.3374], ["Si", 0.7492, 0.4984, 0.3354], ["Si", 0.125, 0.125, 0.2934], ["Si", 0.375, 0.375, 0.2934], ["Si", 0.125, 0.625, 0.2934], ["Si", 0.375, 0.875, 0.2934], ["Si", 0.625, 0.125, 0.2934], ["Si", 0.875, 0.375, 0.2934], ["Si", 0.625, 0.625, 0.2934], ["Si", 0.875, 0.875, 0.2934], ["Si", 0.0, 0.0, 0.2515], ["Si", 0.25, 0.25, 0.2515], ["Si", 0.0, 0.5, 0.2515], ["Si", 0.25, 0.75, 0.2515], ["Si", 0.5, 0.0, 0.2515], ["Si", 0.75, 0.25, 0.2515], ["Si", 0.5, 0.5, 0.2515], ["Si", 0.75, 0.75, 0.2515], ["Si", 0.125, 0.375, 0.2095], ["Si", 0.375, 0.125, 0.2095], ["Si", 0.125, 0.875, 0.2095], ["Si", 0.375, 0.625, 0.2095], ["Si", 0.625, 0.375, 0.2095], ["Si", 0.875, 0.125, 0.2095], ["Si", 0.625, 0.875, 0.2095], ["Si", 0.875, 0.625, 0.2095], ["Si", 0.0, 0.25, 0.1676], ["Si", 0.25, 0.0, 0.1676], ["Si", 0.0, 0.75, 0.1676], ["Si", 0.25, 0.5, 0.1676], ["Si", 0.5, 0.25, 0.1676], ["Si", 0.75, 0.0, 0.1676], ["Si", 0.5, 0.75, 0.1676], ["Si", 0.75, 0.5, 0.1676], ["Si", 0.125, 0.125, 0.1257], ["Si", 0.375, 0.375, 0.1257], ["Si", 0.125, 0.625, 0.1257], ["Si", 0.375, 0.875, 0.1257], ["Si", 0.625, 0.125, 0.1257], ["Si", 0.875, 0.375, 0.1257], ["Si", 0.625, 0.625, 0.1257], ["Si", 0.875, 0.875, 0.1257], ["Si", 0.9985, 0.9994, 0.0828], ["Si", 0.2544, 0.2459, 0.0841], ["Si", 0.0015, 0.4932, 0.0834], ["Si", 0.2519, 0.7515, 0.0845], ["Si", 0.5005, 0.9965, 0.0834], ["Si", 0.7518, 0.2515, 0.0815], ["Si", 0.5007, 0.497, 0.0838], ["Si", 0.7514, 0.7512, 0.0842], ["Si", 0.1346, 0.3691, 0.0417], ["Si", 0.373, 0.1174, 0.0407], ["Si", 0.1218, 0.8683, 0.042], ["Si", 0.375, 0.6235, 0.0438], ["Si", 0.6194, 0.3737, 0.0384], ["Si", 0.8772, 0.1242, 0.0384], ["Si", 0.6302, 0.8773, 0.0411], ["Si", 0.8746, 0.6231, 0.0436], ["Si", 0.0359, 0.2227, 0.0], ["Si", 0.2275, 0.008, 0.0001], ["Si", 0.0212, 0.7185, 0.0012], ["Si", 0.2387, 0.516, 0.0009], ["Si", 0.5143, 0.221, 0.9986], ["Si", 0.73, 0.0205, 0.9965], ["Si", 0.5195, 0.7294, 0.0043], ["Si", 0.725, 0.5297, 0.0023], ["O", 0.6333, 0.4014, 0.7704], ["O", 0.3299, 0.5706, 0.8594], ["O", 0.9588, 0.2792, 0.4995], ["O", 0.2552, 0.7278, 0.9281], ["O", 0.1266, 0.135, 0.4211], ["O", 0.3095, 0.1458, 0.902], ["O", 0.2253, 0.8983, 0.7728], ["O", 0.7981, 0.4841, 0.9603], ["O", 0.5548, 0.1855, 0.7518], ["O", 0.3308, 0.831, 0.5666], ["O", 0.0931, 0.7409, 0.7132], ["P", 0.8329, 0.5042, 0.654], ["P", 0.0851, 0.523, 0.5596], ["O", 0.3131, 0.6755, 0.7247], ["O", 0.4269, 0.9553, 0.6255], ["P", 0.3514, 0.3096, 0.673], ["O", 0.7871, 0.2652, 0.5736], ["Mg", 0.3971, 0.0321, 0.8591], ["O", 0.8193, 0.8378, 0.8681], ["P", 0.8827, 0.3797, 0.4816], ["O", 0.6238, 0.1249, 0.9885], ["O", 0.708, 0.9221, 0.763], ["O", 0.7849, 0.769, 0.7129], ["P", 0.6567, 0.2639, 0.7729], ["O", 0.7397, 0.2466, 0.6517], ["Mg", 0.3879, 0.1454, 0.73], ["O", 0.7836, 0.322, 0.4524], ["Mg", 0.399, 0.8076, 0.7518], ["P", 0.3337, 0.9565, 0.5894], ["O", 0.622, 0.6309, 0.9865], ["O", 0.8405, 0.0344, 0.8291], ["O", 0.9584, 0.8559, 0.6278], ["Mg", 0.1363, 0.0876, 0.8892], ["Mg", 0.3025, 0.4267, 0.496], ["O", 0.2817, 0.9418, 0.9567], ["O", 0.0245, 0.0621, 0.5447], ["O", 0.1147, 0.1015, 0.7738], ["O", 0.4304, 0.9627, 0.7242], ["O", 0.4498, 0.2526, 0.954], ["O", 0.0139, 0.208, 0.7134], ["P", 0.7766, 0.1769, 0.6115], ["Mg", 0.8972, 0.723, 0.5973], ["O", 0.186, 0.5441, 0.684], ["O", 0.3699, 0.3242, 0.5415], ["O", 0.7499, 0.4669, 0.6904], ["O", 0.973, 0.6106, 0.5534], ["O", 0.2527, 0.3261, 0.6412], ["P", 0.0711, 0.0871, 0.7246], ["O", 0.7785, 0.2231, 0.7499], ["P", 0.2075, 0.6808, 0.6926], ["O", 0.1247, 0.6275, 0.4316], ["Mg", 0.9649, 0.2355, 0.558], ["O", 0.6457, 0.4365, 0.9046], ["Mg", 0.3397, 0.1461, 0.5089], ["Mg", 0.5469, 0.0079, 0.7699], ["O", 0.0701, 0.4584, 0.9086], ["O", 0.8236, 0.5842, 0.891], ["O", 0.8865, 0.6334, 0.6511], ["Mg", 0.5038, 0.4931, 0.8728], ["O", 0.3767, 0.7413, 0.8097], ["O", 0.5664, 0.4431, 0.5408], ["Mg", 0.7623, 0.6794, 0.8459], ["O", 0.8184, 0.4663, 0.51], ["P", 0.0029, 0.3397, 0.9123], ["Mg", 0.3321, 0.4866, 0.7281], ["P", 0.0727, 0.9763, 0.5104], ["O", 0.3925, 0.5248, 0.7862], ["O", 0.5153, 0.3159, 0.6025], ["P", 0.2246, 0.0237, 0.7934], ["Mg", 0.5865, 0.5722, 0.784], ["Mg", 0.3206, 0.955, 0.6746], ["O", 0.3078, 0.7726, 0.4621], ["O", 0.2983, 0.4782, 0.9584], ["O", 0.2758, 0.2669, 0.4666], ["O", 0.4135, 0.345, 0.8846], ["O", 0.2099, 0.013, 0.8401], ["Mg", 0.8579, 0.2927, 0.698], ["Mg", 0.7293, 0.4296, 0.5596], ["P", 0.4608, 0.4024, 0.5681], ["Mg", 0.6628, 0.0809, 0.8527], ["O", 0.3003, 0.3057, 0.7183], ["O", 0.4188, 0.1841, 0.6676], ["Mg", 0.5028, 0.7926, 0.8483], ["P", 0.9147, 0.925, 0.8468], ["O", 0.0425, 0.8439, 0.5206], ["P", 0.7124, 0.7817, 0.7519], ["Mg", 0.3838, 0.8715, 0.5042], ["O", 0.9659, 0.4625, 0.4538], ["Mg", 0.8856, 0.872, 0.9255], ["O", 0.9419, 0.4124, 0.6569], ["O", 0.3882, 0.0574, 0.5608], ["O", 0.7755, 0.7667, 0.5504], ["O", 0.9717, 0.9862, 0.7276], ["Mg", 0.2234, 0.5531, 0.9108], ["P", 0.6885, 0.8636, 0.5301], ["Mg", 0.0273, 0.9947, 0.6042], ["P", 0.7756, 0.4727, 0.9127], ["O", 0.3435, 0.0962, 0.788], ["P", 0.3147, 0.6133, 0.8141], ["O", 0.122, 0.6096, 0.994], ["O", 0.4561, 0.7917, 0.9624], ["O", 0.6274, 0.1397, 0.4348], ["O", 0.4458, 0.0212, 0.4714], ["Mg", 0.5043, 0.1281, 0.6125], ["O", 0.8141, 0.7571, 0.4619], ["O", 0.0439, 0.3954, 0.5758], ["O", 0.9938, 0.9667, 0.8842], ["O", 0.1639, 0.5161, 0.5213], ["O", 0.5282, 0.1411, 0.89], ["O", 0.9726, 0.769, 0.9591], ["O", 0.9902, 0.2965, 0.9585], ["O", 0.985, 0.8599, 0.813], ["O", 0.1287, 0.1117, 0.9819], ["P", 0.4263, 0.2256, 0.9071], ["Mg", 0.8398, 0.0495, 0.7665], ["P", 0.3448, 0.8288, 0.9345], ["O", 0.6237, 0.6211, 0.4326], ["O", 0.588, 0.632, 0.8439], ["O", 0.2556, 0.7565, 0.6559], ["O", 0.5401, 0.9602, 0.8291], ["O", 0.1863, 0.0522, 0.7014], ["O", 0.6675, 0.2194, 0.817], ["O", 0.861, 0.3589, 0.9006], ["O", 0.046, 0.2354, 0.8865], ["O", 0.2098, 0.9898, 0.6083], ["Mg", 0.1149, 0.4384, 0.6381], ["O", 0.9936, 0.0036, 0.4695], ["Mg", 0.612, 0.3902, 0.6515], ["O", 0.7734, 0.9723, 0.953], ["O", 0.9119, 0.1332, 0.615], ["Mg", 0.3074, 0.6683, 0.599], ["O", 0.7672, 0.7, 0.7864], ["O", 0.5602, 0.8159, 0.5234], ["Mg", 0.9354, 0.7973, 0.6824], ["O", 0.2083, 0.0025, 0.5024], ["O", 0.5759, 0.7346, 0.7502], ["O", 0.152, 0.5789, 0.5975], ["O", 0.7457, 0.4898, 0.6161], ["Mg", 0.0986, 0.7693, 0.7767], ["O", 0.3987, 0.5156, 0.5869], ["O", 0.4451, 0.4189, 0.6776], ["O", 0.1811, 0.623, 0.801], ["O", 0.4027, 0.8756, 0.8945], ["O", 0.4236, 0.4839, 0.4576], ["Mg", 0.916, 0.7197, 0.5084], ["O", 0.6779, 0.0813, 0.604]]}, "definitions": "The barrier for holes is the channel's valence edge less the insulator's, and that for electrons is the insulator's conduction edge less the channel's. By our own rule, the glass's valence edge passes over one filled level for every 20 anions, which in oxides usually puts it 0.2 to 0.7 eV under the highest, and with nitrogen can put it further. Its conduction edge passes over up to as many empty levels that are spread over fewer than ten atoms.", "run_times": ["r²SCAN and HSE06 on the channel's crystal in our DFT code (8 atoms): 26 s on 16 vCPUs (Intel Xeon).", "melt, quench and vibrations of the glass with PET-MAD, 6 runs (117 atoms): 2,552 to 2,746 s each on 4 vCPUs (AMD EPYC).", "r²SCAN relaxation of the glass in our DFT code, 6 runs (117 atoms): 123 to 1,277 s each on 16 vCPUs (AMD EPYC, Intel Xeon).", "levels of the glass in our DFT code, once with HSE06 and twice with dielectric-dependent PBE0, 6 runs (117 atoms): 252 to 378 s each on 16 vCPUs (AMD EPYC, Intel Xeon).", "melt and quench of the insulator on the channel with PET-MAD, 10 runs (234 atoms): 1,162 to 1,395 s each on 16 vCPUs (AMD EPYC, Intel Xeon).", "r²SCAN relaxation of the stack in our DFT code, 10 runs (234 atoms): 150 to 381 s each on 16 vCPUs (Intel Xeon)."]}